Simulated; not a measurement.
{"material": "Cu(001) on B-ended MoB₂(0001) (rhombohedral MoB₂ structure)", "family": "metal films on borides", "design": {"metal": "Cu(001)", "substrate": "MoB2(0001):B"}, "interface": "Cu(001) on B-ended MoB₂(0001) (rhombohedral MoB₂ structure)", "metal_structure": "fcc", "model": "A clean film on a clean face, at 0 K. It is strained to a common cell with at least six of its atoms to a layer, and never to a smaller one or a multiple of that, even where the two lattices match, so it usually meets the face at many different sites. The work of adhesion is the work to part them, or twice the metal's surface energy if that is less. The contact angle follows from it by the Young–Dupré equation.", "method": "r²SCAN+rVV10 with PAW at 450 eV, in the DFT code. The learned potential PET-MAD searched for the face's reconstruction and the film's placing, and DFT relaxed the lowest that it found, with the ceramic's lower half held and the film's outer layers rigid. There is no dipole correction. Each material's crystal and surface energy, and an insulator's band edges, were calculated once beforehand, and aren't among this design's timed runs.", "check_against_measurements": {"summary": "The work of adhesion was compared with published wetting, mostly read at second hand (Samsonov 1973, Passerone 2006 and 2007, and others). Nearly all is of liquid drops, whose works were divided by 0.78, the median ratio of the liquids' measured tensions to the calculated surface energies. On 18 pairs, changes were 1.21 J/m² off, against 1.36 for predicting none. All 18 were calculated to wet fully, though 13 were measured at over 90°, perhaps on oxidised faces. Each value is then twice the metal's surface energy, whatever the substrate. With one disputed pair, Cu on TiB₂, the method is no better than predicting no change. The height is unchecked. Those pairs are all on TiB₂, ZrB₂ and HfB₂, so the other borides are unchecked, as are films of Sb, Bi and compounds.", "properties": {"work of adhesion": {"bar": "missed, with an error in a change of 1.21 J/m² where at most 0.45 was allowed, and 55% of signs right where 80% were needed", "least_change_taken_as_resolved": "1.3 J/m²"}}}, "warnings": ["This face's ending names its highest atoms, or an ionic crystal's highest cation, which needn't make up its whole outer plane."], "work_of_adhesion_J_per_m2": 3.4, "work_to_part_J_per_m2": 3.4, "work_to_part_before_sides_relax_J_per_m2": 3.48, "work_to_part_by_PET_MAD_J_per_m2": 2.72, "given_back_as_sides_relax_J_per_m2": {"film": 0.03, "ceramic": 0.05}, "contact_angle_degrees": 47, "metal_surface_energy_J_per_m2": 2.02, "ceramic_surface_energy_mean_of_both_faces_J_per_m2": 3.67, "first_layer_above_highest_ceramic_atom_angstrom": 1.91, "first_layer_to_nearest_ceramic_atom": {"Cu–B": {"least_angstrom": 2.07, "mean_angstrom": 2.1, "film_atoms": 6, "film_atoms_near_the_least": 6, "near_means_within_angstrom": 0.35}, "Cu–Mo": {"least_angstrom": 3.74, "mean_angstrom": 3.81, "film_atoms": 6, "film_atoms_near_the_least": 6, "near_means_within_angstrom": 0.35}}, "in_the_top_angstrom_of_a_cell_of_the_bare_face": "2 B", "area_angstrom2": 39.2, "film_principal_strains": [0.0351, -0.0039], "angle_as_laid_between_film_shortest_in_plane_bond_and_face_shortest_repeat_degrees": 0.0, "k_mesh": [5, 4, 1], "crystals": ["MoB₂ is indexed in R-3m, with a = 3.010 Å, c = 20.848 Å, as DFT relaxed it. It started from the Materials Project's entry mp-2331, which PET-MAD relaxed first."], "structure_relaxed_by_PET_MAD": {"cell_angstrom": [[4.514, 2.606, 0.0], [-6.019, 5.213, 0.0], [0.0, 0.0, 30.592]], "elements": ["B", "B", "B", "B", "B", "B", "B", "B", "B", "B", "Mo", "Mo", "Mo", "Mo", "Mo", "B", "B", "B", "B", "B", "B", "B", "B", "B", "B", "Mo", "Mo", "Mo", "Mo", "Mo", "B", "B", "B", "B", "B", "B", "B", "B", "B", "B", "Mo", "Mo", "Mo", "Mo", "Mo", "B", "B", "B", "B", "B", "B", "B", "B", "B", "B", "Mo", "Mo", "Mo", "Mo", "Mo", "Cu", "Cu", "Cu", "Cu", "Cu", "Cu", "Cu", "Cu", "Cu", "Cu", "Cu", "Cu", "Cu", "Cu", "Cu", "Cu", "Cu", "Cu", "Cu", "Cu", "Cu", "Cu", "Cu", "Cu"], "positions_angstrom": [[-1.503, 4.351, 17.779], [-0.013, 1.726, 17.875], [1.519, 4.342, 17.757], [-4.525, 4.338, 17.856], [-2.994, 6.959, 17.71], [-2.997, 5.229, 17.813], [-1.5, 2.612, 17.736], [0.012, 5.213, 17.756], [-1.506, 7.817, 17.701], [1.527, 2.61, 17.828], [-3.011, 3.477, 16.188], [3.011, 3.48, 16.179], [-0.002, 3.476, 16.191], [-1.502, 6.082, 16.181], [-4.519, 6.081, 16.194], [-3.015, 5.211, 14.612], [-1.509, 2.607, 14.608], [-0.002, 5.209, 14.61], [-1.506, 7.819, 14.604], [1.5, 2.604, 14.612], [-3.013, 3.475, 13.975], [3.006, 3.476, 13.971], [-0.004, 3.476, 13.976], [-1.509, 6.082, 13.972], [-4.517, 6.082, 13.977], [-3.01, 5.213, 12.393], [-1.505, 2.607, 12.392], [0.0, 5.213, 12.392], [0.001, 0.001, 12.392], [1.505, 2.607, 12.392], [-3.01, 3.475, 10.839], [3.01, 3.475, 10.839], [0.0, 3.475, 10.839], [-1.505, 6.082, 10.839], [1.505, 0.869, 10.839], [-1.505, 4.344, 10.789], [-0.0, 1.738, 10.789], [1.505, 4.344, 10.789], [-4.514, 4.344, 10.789], [3.01, 1.738, 10.789], [-3.009, 5.212, 9.233], [-1.504, 2.606, 9.233], [0.0, 5.212, 9.233], [-1.504, 7.819, 9.233], [1.505, 2.606, 9.233], [-1.505, 4.344, 7.6], [0.0, 1.737, 7.6], [1.505, 4.344, 7.6], [-4.514, 4.344, 7.6], [-3.01, 6.95, 7.6], [-3.01, 5.213, 6.978], [-1.505, 2.606, 6.978], [0.0, 5.213, 6.978], [-1.505, 7.819, 6.978], [1.505, 2.606, 6.978], [-1.505, 4.344, 5.5], [0.0, 1.737, 5.5], [1.505, 4.344, 5.5], [-4.514, 4.344, 5.5], [-3.01, 6.95, 5.5], [3.502, 4.994, 19.764], [2.255, 7.174, 19.761], [1.015, 9.348, 19.72], [5.772, 6.295, 19.752], [-0.004, 5.861, 19.769], [-1.246, 8.045, 19.741], [3.01, 3.254, 21.537], [1.752, 5.426, 21.537], [0.501, 7.608, 21.529], [5.269, 4.561, 21.528], [4.007, 6.733, 21.536], [2.753, 8.913, 21.537], [3.509, 4.998, 23.312], [2.255, 7.17, 23.312], [1.001, 9.342, 23.312], [5.766, 6.301, 23.312], [-0.002, 5.866, 23.312], [-1.256, 8.039, 23.312], [3.008, 3.26, 25.092], [1.754, 5.432, 25.092], [0.5, 7.604, 25.092], [5.265, 4.563, 25.092], [4.011, 6.735, 25.092], [2.757, 8.907, 25.092]]}, "structure_relaxed_by_DFT": {"cell_angstrom": [[4.514, 2.606, 0.0], [-6.019, 5.213, 0.0], [0.0, 0.0, 30.592]], "elements": ["B", "B", "B", "B", "B", "B", "B", "B", "B", "B", "Mo", "Mo", "Mo", "Mo", "Mo", "B", "B", "B", "B", "B", "B", "B", "B", "B", "B", "Mo", "Mo", "Mo", "Mo", "Mo", "B", "B", "B", "B", "B", "B", "B", "B", "B", "B", "Mo", "Mo", "Mo", "Mo", "Mo", "B", "B", "B", "B", "B", "B", "B", "B", "B", "B", "Mo", "Mo", "Mo", "Mo", "Mo", "Cu", "Cu", "Cu", "Cu", "Cu", "Cu", "Cu", "Cu", "Cu", "Cu", "Cu", "Cu", "Cu", "Cu", "Cu", "Cu", "Cu", "Cu", "Cu", "Cu", "Cu", "Cu", "Cu", "Cu"], "positions_angstrom": [[-1.517, 4.342, 17.756], [-0.024, 1.724, 17.833], [1.498, 4.338, 17.737], [-4.537, 4.334, 17.818], [-3.012, 6.952, 17.699], [-3.013, 5.213, 17.803], [-1.515, 2.596, 17.726], [-0.013, 5.211, 17.744], [-1.521, 7.812, 17.695], [1.505, 2.605, 17.818], [-3.023, 3.474, 16.184], [3.001, 3.474, 16.168], [-0.009, 3.465, 16.188], [-1.511, 6.075, 16.171], [-4.528, 6.075, 16.192], [-3.021, 5.207, 14.607], [-1.514, 2.603, 14.604], [-0.008, 5.207, 14.605], [-1.512, 7.815, 14.602], [1.494, 2.6, 14.608], [-3.016, 3.474, 13.995], [3.003, 3.473, 13.986], [-0.004, 3.471, 13.998], [-1.51, 6.076, 13.987], [-4.518, 6.08, 14.001], [-3.011, 5.213, 12.384], [-1.508, 2.606, 12.386], [-0.001, 5.21, 12.385], [-0.003, -0.002, 12.386], [1.504, 2.605, 12.384], [-3.01, 3.475, 10.839], [3.01, 3.475, 10.839], [0.0, 3.475, 10.839], [-1.505, 6.082, 10.839], [1.505, 0.869, 10.839], [-1.505, 4.344, 10.789], [0.0, 1.738, 10.789], [1.505, 4.344, 10.789], [-4.514, 4.344, 10.789], [3.01, 1.738, 10.789], [-3.009, 5.212, 9.233], [-1.504, 2.606, 9.233], [0.0, 5.212, 9.233], [-1.504, 7.819, 9.233], [1.505, 2.606, 9.233], [-1.505, 4.344, 7.6], [0.0, 1.737, 7.6], [1.505, 4.344, 7.6], [-4.514, 4.344, 7.6], [-3.01, 6.95, 7.6], [-3.01, 5.213, 6.978], [-1.505, 2.606, 6.978], [0.0, 5.213, 6.978], [-1.505, 7.819, 6.978], [1.505, 2.606, 6.978], [-1.505, 4.344, 5.5], [0.0, 1.737, 5.5], [1.505, 4.344, 5.5], [-4.514, 4.344, 5.5], [-3.01, 6.95, 5.5], [3.516, 5.001, 19.746], [2.269, 7.189, 19.749], [1.032, 9.363, 19.714], [5.795, 6.305, 19.742], [0.008, 5.866, 19.752], [-1.24, 8.045, 19.729], [3.027, 3.26, 21.511], [1.772, 5.43, 21.505], [0.514, 7.612, 21.495], [5.28, 4.57, 21.493], [4.018, 6.746, 21.503], [2.764, 8.924, 21.51], [3.52, 5.003, 23.254], [2.266, 7.175, 23.254], [1.012, 9.347, 23.254], [5.778, 6.306, 23.254], [0.009, 5.872, 23.254], [-1.245, 8.044, 23.254], [3.019, 3.265, 25.034], [1.765, 5.437, 25.034], [0.511, 7.609, 25.034], [5.276, 4.568, 25.034], [4.022, 6.74, 25.034], [2.768, 8.912, 25.034]]}, "run_times": ["search of a film's placings with PET-MAD (84 atoms): 93 s on 16 vCPUs (AMD EPYC).", "r²SCAN+rVV10 relaxation of a slab, 5 runs (24 to 84 atoms): 35 to 149 s each on 16 vCPUs (AMD EPYC, Intel Xeon)."]}